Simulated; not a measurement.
{"formula": "Ca2Mg3Al", "space_group": "R-3m", "property": "relaxed structure and formation energy", "method": {"name": "r²SCAN", "program": "dft", "known_error": "On alloys and other crystals with few anions or none in our tests, it missed measured formation enthalpies by 0.05 eV per atom and volumes by 1.5% on average. Its competing phases and elements may have used any of our builds. Put on one zero, their energies agreed within 0.13 meV per atom in nine of ten, but about one magnetic run in fifty ended in another state."}, "notes": ["A learned potential took the relaxation's first steps, and DFT finished it. No distortion of lower symmetry was looked for, except any that an order of spins or orbitals brings, so the crystal may be unstable against one.", "The hull is built from a list of measured and predicted phases of these elements, in the same method. Most of those were relaxed by a learned potential and then loosely by DFT, which in a few left the potential's cell as it was.", "The states at the Fermi level are averaged over about 0.1 eV.", "The formation energy is relative to fcc Ca, hcp Mg and fcc Al.", "Our list of phases has no other structure of this formula, so none was compared."], "structure": {"cell": {"a": 6.045, "c": 14.893}, "sites": [["Ca", "6c", 0, 0, 0.3728], ["Mg", "9d", 0.5, 0, 0.5], ["Al", "3a", 0, 0, 0]], "relaxed_in": "r²SCAN", "before_relaxation": {"source": "a calculated one from the Alexandria database", "space_group": "R-3m", "cell": {"a": 6.05, "c": 14.943}, "sites": [["Ca", "6c", 0, 0, 0.3726], ["Mg", "9d", 0.5, 0, 0.5], ["Al", "3a", 0, 0, 0]]}}, "values": {"formation_energy_eV_per_atom": -0.16, "energy_above_hull_meV_per_atom": 30, "cohesive_energy_eV_per_atom": 2.31, "band_gap_eV": 0.0, "states_at_fermi_level_per_eV_per_atom": 0.61, "unenhanced_sommerfeld_coefficient_mJ_per_K2_per_mol_of_atoms": 1.43, "density_g_per_cm3": 1.9, "volume_Å3_per_atom": 26.18, "magnetic_order": "none", "dimensions_of_bonding": 3, "is_polar": false, "nearest_neighbours_Å": {"Mg–Mg": 3.02, "Mg–Al": 3.03, "Ca–Mg": 3.53}, "neighbours": {"Ca": "9 Mg (3 at 3.53 and 6 at 3.57 Å), 3 Al at 3.54 Å and 4 Ca (3 at 3.68 and 1 at 3.79 Å)", "Mg": "4 Mg at 3.02 Å, 2 Al at 3.03 Å and 6 Ca (2 at 3.53 and 4 at 3.57 Å) [icosahedron]", "Al": "6 Mg at 3.03 Å and 6 Ca at 3.54 Å [icosahedron]"}, "lowest_mixture_of_other_formulas": [{"formula": "CaMg2", "space_group": "P6_3/mmc", "share_of_atoms": 0.75, "formation_energy_eV_per_atom": -0.131, "structure_is_from": "the Materials Project"}, {"formula": "CaAl2", "space_group": "Fd-3m", "share_of_atoms": 0.25, "formation_energy_eV_per_atom": -0.363, "structure_is_from": "the Materials Project"}], "energy_above_that_mixture_meV_per_atom": 30}, "notes_on_the_results": {"notes": ["The relaxed crystal is itself among the listed phases, one from Alexandria.", "No lower state came from starting with parallel or opposed spins."]}, "run_times": {"relaxation_and_ground_state": ["The learned potential PET-MAD, first guess at the structure, which DFT may not use (6 atoms): 12 s on 4 vCPUs (AMD EPYC).", "r²SCAN single point, 8 runs: from 7 s (6 atoms, 6×6×6 k-mesh, light settings) to 15 s (12 atoms, 108 k-points, spin-polarised, light settings) on 4 vCPUs (AMD EPYC), summing to 79 s.", "r²SCAN single point, 2 runs (12 atoms, 108 k-points, spin-polarised, light settings): 8 s each on 16 vCPUs (AMD EPYC).", "r²SCAN relaxation (6 atoms, 6×6×6 k-mesh, 5 steps): 11 s on 4 vCPUs (AMD EPYC).", "r²SCAN relaxation (6 atoms, 8×8×8 k-mesh, 4 steps): 8 s on 16 vCPUs (AMD EPYC).", "r²SCAN single point with band energies (6 atoms, 7×7×7 k-mesh, bands at 162 k-points): 13 s on 4 vCPUs (AMD EPYC).", "Together these used 14 vCPU-minutes."]}}